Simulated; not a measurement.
{"formula": "CaLaCrTaO6", "space_group": "Pc", "property": "electronic permittivity and Born charges", "method": {"name": "HSE06 perturbation theory, with the ions held, on the structure from r²SCAN+U (U = 1 eV on Cr), in its magnetic order", "program": "dft", "known_error": "In our tests of HSE06 on 15 magnetic insulators, beside four in which it gave no value or didn't finish, the electronic permittivity was typically 6% from the measured one, and no crystal's mean error was much over 10%, except in two compounds of Eu, whose values were 20 and 51% too high."}, "notes": ["The indices and the reflectance, at normal incidence, hold well below the gap and above the vibrations, and the polarisability is by Clausius and Mossotti's relation. A single permittivity is a mean over directions, and the single index and the reflectance follow from the mean electronic permittivity. The principal indices are listed lowest first, and the birefringence is their spread.", "Tensors have x along a and y in the plane of a and b, and a Born tensor is that of the atom at its site's listed position, with a row for each direction of the field. An element's sites are numbered in the structure's order.", "The structure's stability wasn't tested in HSE06.", "The values leave out spin–orbit coupling.", "The remaining notes are on the crystal's structure and ground state.", "In our tests on oxides, the gap in r²SCAN with a U missed measured ones by 0.5 eV on average, and was about as often too wide as too narrow.", "r²SCAN+U can choose the wrong magnetic order, or give one to a crystal that really has none."], "caution": "The crystal's structure or ground state is in some doubt; see the notes after the results.", "values": {"electronic_permittivity": 4.39, "refractive_index": 2.1, "principal_refractive_indices": [2.082, 2.095, 2.109], "birefringence": 0.027, "reflectance_below_the_gap": 0.125, "electronic_polarisability_Å3_per_formula_unit": 16.3, "electronic_permittivity_tensor": [[4.39, 0, 0.01], [0, 4.33, 0], [0.01, 0, 4.45]], "born_charges_e": [{"site": "Ca", "mean": 2.48, "tensor": [[2.54, 0.08, 0.07], [0.04, 2.48, 0.02], [-0.09, 0.13, 2.41]]}, {"site": "La", "mean": 4.21, "tensor": [[4.43, 0.1, 0.12], [0.21, 4.12, -0.06], [-0.17, 0.2, 4.09]]}, {"site": "Cr", "mean": 2.26, "tensor": [[2.38, 0.13, -0.33], [0.04, 2.44, 0.06], [-0.05, 0.12, 1.96]]}, {"site": "Ta", "mean": 6.5, "tensor": [[6.57, 0.24, 0.3], [0.02, 6.26, -0.22], [0.32, 0, 6.68]]}, {"site": "O1", "mean": -2.54, "tensor": [[-3.0, 0.89, -0.48], [0.98, -2.69, 0.03], [-0.44, -0.07, -1.94]]}, {"site": "O2", "mean": -2.47, "tensor": [[-2.91, 0.89, -0.08], [0.99, -2.6, 0.37], [-0.04, 0.24, -1.88]]}, {"site": "O3", "mean": -2.59, "tensor": [[-2.51, 0.85, -0.13], [0.89, -3.21, 0.75], [-0.07, 0.66, -2.05]]}, {"site": "O4", "mean": -2.63, "tensor": [[-2.02, 0.12, 0.41], [0.19, -2.19, 0.36], [0.44, 0.34, -3.67]]}, {"site": "O5", "mean": -2.74, "tensor": [[-2.86, 0.19, 0.65], [0.24, -1.71, 0.2], [0.57, 0.15, -3.65]]}, {"site": "O6", "mean": -2.49, "tensor": [[-2.6, 0.89, -0.52], [0.83, -2.9, 0.28], [-0.46, 0.21, -1.96]]}]}, "structure": {"cell": {"a": 5.443, "b": 5.569, "c": 10.038, "beta": 122.27}, "sites": [["Ca", "2a", 0, 0.2034, 0], ["La", "2a", 0.4506, 0.2894, 0.4918], ["Cr", "2a", 0.2186, 0.2522, 0.7452], ["Ta", "2a", 0.7205, 0.2472, 0.2443], ["O", "2a", 0.0519, 0.0328, 0.2951], ["O", "2a", 0.3879, 0.458, 0.1977], ["O", "2a", 0.4461, 0.0306, 0.683], ["O", "2a", 0.6153, 0.2868, 0.026], ["O", "2a", 0.8431, 0.2063, 0.468], ["O", "2a", 0.9922, 0.4697, 0.8105]], "relaxed_in": "r²SCAN+U (U = 1 eV on Cr)", "starting_structure": "a calculated one from the Materials Project"}, "ground_state": {"method": "r²SCAN+U", "program": "dft", "energy_above_hull_meV_per_atom": 70, "magnetic_order": "antiferromagnetic"}, "notes_on_the_results": {"notes": ["The remaining notes are on the crystal's structure and ground state.", "The lowest calculated mixture of competing phases rests on the fitted energy of Cr, with which that metal's compounds are usually off by 0.1 eV for each of its atoms, and seldom by over 0.3. Alloys and other metal-rich compounds of Cr are left out in r²SCAN+U, and one of them might lower the mixture."]}, "run_times": {"this_property": ["HSE06 single point (40 atoms, 12 k-points, spin-polarised): 8.7 min on 16 vCPUs (AMD EPYC).", "HSE06 DFPT permittivity and Born charges with their ground state (40 atoms, 12 k-points, further k-points of its own for the field's response, spin-polarised): 18 min on 32 vCPUs (Intel Xeon).", "Together these used 12 vCPU-hours."]}}